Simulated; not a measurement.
{"formula": "Ca2MgWO6", "space_group": "P2_1/c", "property": "Seebeck coefficient against doping and temperature", "of": {"carriers": "holes"}, "method": {"name": "Boltzmann equation at a constant relaxation time, on HSE06's bands with spin–orbit coupling, as our own script fitted them to its levels and r²SCAN's", "program": "The DFT code and BoltzTraP2 26.3.1"}, "notes": ["BoltzTraP2 interpolated the bands from 99 k-points that symmetry leaves distinct, and misses further points near the edges by about 6 meV.", "Each mass is that of one parabolic band with as many holes and the same conductivity or Seebeck coefficient.", "The values without an axis are for grains of all orientations side by side. In so low a symmetry the axes are the conductivity's principal ones, which are found anew at each doping and temperature.", "While one sign of carrier conducts, the coefficient depends on how the relaxation time changes with energy, and not on its length. The second set of values has scattering in proportion to the density of states, which in doped crystals missed measurements by more, nearly always falling short, and sometimes had the wrong sign.", "Doping only moves the Fermi level in the static crystal's bands, which is crude at 10²¹ per cm³. Phonon drag and polarons are left out, and whether the crystal can be so doped or so heated isn't calculated.", "The remaining notes are on the crystal's structure and ground state.", "In a wide-gap oxide of Ti, V, Nb, Ta, Mo or W, the gap in r²SCAN is typically 0 to 15% below the measured edge of absorption, by our tests."], "caution": "Some of these results are doubtful; see the notes after them.", "structure": {"cell": {"a": 5.402, "b": 5.556, "c": 9.396, "beta": 124.95}, "sites": [["Ca", "4e", 0.2362, 0.0509, 0.7478], ["Mg", "2a", 0, 0, 0], ["W", "2d", 0.5, 0, 0.5], ["O", "4e", 0.17, 0.1953, 0.4563], ["O", "4e", 0.2589, 0.7162, 0.4509], ["O", "4e", 0.3483, 0.0276, 0.2595]], "relaxed_in": "r²SCAN", "starting_structure": "a measured one from the Crystallography Open Database"}, "values": {"net_doping_per_cm3": [1e+18, 1e+19, 1e+20, 1e+21], "seebeck_coefficient_microvolt_per_K": {"300 K": [775, 576, 380, 195], "600 K": [878, 679, 481, 287], "900 K": [933, 736, 537, 341]}, "seebeck_coefficient_with_scattering_by_density_of_states_microvolt_per_K": {"300 K": [678, 480, 283, 102], "600 K": [809, 611, 413, 223], "900 K": [886, 688, 491, 298]}, "seebeck_coefficient_by_axis_microvolt_per_K": {"best conducting": {"300 K": [760, 562, 364, 176], "600 K": [850, 652, 453, 258], "900 K": [904, 707, 508, 312]}, "second": {"300 K": [802, 604, 408, 228], "600 K": [923, 725, 527, 333], "900 K": [975, 777, 579, 382]}, "third": {"300 K": [794, 596, 400, 221], "600 K": [889, 691, 493, 296], "900 K": [933, 735, 537, 339]}}, "conductivity_over_relaxation_time_1e18_per_ohm_m_s": {"300 K": [0.0029, 0.028, 0.28, 2.3], "600 K": [0.0015, 0.015, 0.15, 1.5], "900 K": [0.0013, 0.013, 0.12, 1.2]}, "conductivity_over_relaxation_time_by_axis_1e18_per_ohm_m_s": {"best conducting": {"300 K": [0.0052, 0.052, 0.51, 4.2], "600 K": [0.0024, 0.024, 0.24, 2.2], "900 K": [0.0017, 0.017, 0.17, 1.6]}, "second": {"300 K": [0.0017, 0.017, 0.17, 1.5], "600 K": [0.0012, 0.012, 0.12, 1.1], "900 K": [0.0012, 0.012, 0.12, 1.2]}, "third": {"300 K": [0.0017, 0.017, 0.16, 1.4], "600 K": [0.0011, 0.011, 0.11, 1.0], "900 K": [0.0009, 0.009, 0.09, 0.88]}}, "fermi_level_below_the_valence_band_top_eV": {"300 K": [-0.18, -0.12, -0.06, 0.01], "600 K": [-0.42, -0.3, -0.18, -0.06], "900 K": [-0.68, -0.5, -0.32, -0.14]}, "conductivity_mass_in_electron_masses": {"300 K": [9.9, 9.9, 10, 12], "600 K": [18, 18, 18, 19], "900 K": [23, 23, 23, 23]}, "seebeck_mass_in_electron_masses": {"300 K": [8.8, 8.8, 8.9, 9.2], "600 K": [9.8, 9.8, 9.8, 9.9], "900 K": [10, 10, 10, 10]}, "highest_power_factor_over_relaxation_time_1e10_W_per_m_K2_s": {"300 K": 8.9, "600 K": 12, "900 K": 14}, "doping_at_that_power_factor_per_cm3": {"300 K": 1e+21, "600 K": 1e+21, "900 K": 1e+21}, "seebeck_coefficient_at_that_power_factor_microvolt_per_K": {"300 K": 195, "600 K": 287, "900 K": 341}, "gap_of_these_bands_eV": 4.8}, "ground_state": {"method": "r²SCAN", "program": "dft", "energy_above_hull_meV_per_atom": 0, "magnetic_order": "none"}, "notes_on_the_results": {"notes": ["The holes are so heavy that they may hop rather than move in bands, which the calculation assumes.", "The bands are r²SCAN's, corrected by a fit to HSE06's own levels at 38 k-points. Near the edges the fit misses a point that is left out of it by about 5 meV, on average.", "The bands have a gap of 4.80 eV, against a gap of 3.76 eV in r²SCAN with spin–orbit coupling.", "Within 0.3 eV of their top, the valence bands have maxima at a point near k = (0.39, 0, −0.6) (2 valleys), at the zone-boundary point k = (0.5, 0.5, −0.5) (one valley, 0.06 eV lower), at the zone-boundary point k = (0, 0.5, 0) (one valley, 0.08 eV lower), at a point near k = (0.13, 0, 0.19) (2 valleys, 0.09 eV lower) and further off at other points. Here k is in the reciprocal axes of the conventional cell. Valleys with a barrier of under 15 meV between them count as one.", "The highest power factor is sought among the dopings of 10¹⁷ to 10²¹ per cm³ that give the coefficient the carriers' own sign, and leave the Fermi level within 0.5 eV of the gap. At 300, 600 and 900 K it is still rising at one of those limits."], "on_the_method": {"known_error": "In our only tests with gaps over 1 eV in r²SCAN, on three oxides and TiCoSb, whose gaps reach 2.2 eV, it fell short of all 14 measured coefficients, typically by a third."}}, "run_times": {"this_property": ["r²SCAN+SOC single point with band energies, 5 runs (20 atoms, 36 k-points): from 12 s (bands at 8 k-points) to 38 s (bands at 65 k-points) on 16 vCPUs (AMD EPYC), summing to 1.9 min.", "Gaussian-process model of a hybrid's correction to the bands, 3 runs: 1 to 2 s each on 4 vCPUs (AMD EPYC), summing to 4 s.", "HSE06+SOC single point with band energies, 3 runs (20 atoms, 18 k-points, light settings): from 2.2 min (bands at 9 k-points) to 2.9 min (bands at 12 k-points) on 16 vCPUs (AMD EPYC), summing to 7.5 min.", "BoltzTraP2, band interpolation and Boltzmann transport (20 atoms, 20 bands, 99 irreducible k-points): 7 s on 4 vCPUs (AMD EPYC).", "BoltzTraP2, band interpolation and search for valleys (20 atoms, 20 bands, 99 irreducible k-points): 3 s on 4 vCPUs (AMD EPYC).", "Together these used 2.5 vCPU-hours."]}}